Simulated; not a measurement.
{"formula": "Y2CoCu", "space_group": "Amm2", "property": "Bader charges", "method": {"name": "r²SCAN, with Bader's analysis of the density", "program": "our DFT code", "known_error": "In our tests on over 100 crystals, our DFT code's and VASP's mean charges of an element differed by 0.01 e in the median, and by about 0.3 e at most, in perchlorates, where our DFT code's match a calculation with all the electrons."}, "notes": ["A Bader charge is not an oxidation state: in a salt it's usually smaller, and in an alloy it also counts how the atoms share the space.", "Our own script averages the atoms' charges, and gives any maximum of the density on a bond between two like atoms of a non-metal or metalloid to those atoms.", "Electrons between the atoms, as in an electride, count as an atom's unless the density has a maximum there.", "The remaining notes are on the crystal's structure and ground state.", "r²SCAN puts the magnetic metals Cr, Fe and Co too low in energy beside many of their compounds, so one that has been made can seem unstable, most of all where that element is among its competing phases.", "r²SCAN can give a metal moments that are too large, or that the real one lacks, and can choose the wrong order."], "caution": "The crystal's structure or ground state is in some doubt; see the notes after the results.", "structure": {"cell": {"a": 4.377, "b": 3.742, "c": 10.253}, "sites": [["Y", "2a", 0, 0, 0], ["Y", "2b", 0.5, 0, 0.2813], ["Co", "2a", 0, 0, 0.7096], ["Cu", "2b", 0.5, 0, 0.5742]], "relaxed_in": "r²SCAN", "starting_structure": "a calculated one from the Alexandria database"}, "values": {"mean_charges_e": {"Y": 1.44, "Co": -1.52, "Cu": -1.37}, "mean_basin_volumes_Å3": {"Y": 17.6, "Co": 25.2, "Cu": 23.6}}, "ground_state": {"method": "r²SCAN", "program": "our DFT code", "energy_above_hull_meV_per_atom": 54, "magnetic_order": "ferromagnetic", "kind_of_order_is_decided_in_this_method": false}, "notes_on_the_results": {"notes": ["The remaining notes are on the crystal's structure and ground state.", "The magnetic order is undecided, since the lowest states are too close to rank with confidence."]}, "run_times": {"this_property": ["Our DFT code, r²SCAN single point with Bader charges (4 atoms, 2,560 k-points, spin-polarised): 77 s on 16 vCPUs (AMD EPYC)."]}}